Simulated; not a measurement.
{"formula": "ScTiCo2", "space_group": "P4/mmm", "property": "magnetic ground state among collinear orders", "method": {"name": "r²SCAN", "program": "dft", "known_error": "On metals of V to Ni other than oxides and halides in our tests, it told rightly whether a magnet has a net moment or is an antiferromagnet in 82 of 96, made strong magnets' net moments 14% too large on average, and gave moments to 13 of 22 that have no magnetic order. Its competing phases and elements may have used any of our builds. Put on one zero, their energies agreed within 0.13 meV per atom in nine of ten, but about one magnetic run in fifty ended in another state."}, "notes": ["The moments are spins alone, and a site's is that within a sphere whose radius is about 0.4 of its atom's shortest bond.", "The polarisation is averaged over about 0.1 eV.", "Moments that are too large can reverse the polarisation's sign, as they do in iron.", "In our tests r²SCAN made most magnetic metals' net moments too large, a few by over half. A weak moment can be several times too large, and even a large one may not be real."], "caution": "Some of these results are doubtful; see the notes after them.", "values": {"magnetic_order": "ferromagnetic", "kind_of_order_is_decided_in_this_method": true, "net_moment_μB_per_formula_unit": 1.1, "magnetisation_T": 0.22, "site_moments_μB": {"Sc": -0.27, "Ti": -0.46, "Co": 1.27}, "spin_polarisation_at_fermi_level_percent": 64, "list_of_orders": [{"order": "parallel spins", "energy_meV_per_magnetic_atom": 0}, {"order": "spins opposed in all of the Co–Co pairs at 2.81 Å, none at 3.05 Å and none at 3.38 Å (no moment on Ti)", "energy_meV_per_magnetic_atom": 42}, {"order": "spins opposed in none of the Co–Co pairs at 2.81 Å, half at 3.05 Å and none at 3.38 Å (no moment on Ti)", "energy_meV_per_magnetic_atom": 73}, {"order": "spins opposed in all of the Co–Ti pairs at 2.57 Å, none of the Co–Co pairs at 2.81 Å, none at 3.05 Å and all at 3.38 Å", "energy_meV_per_magnetic_atom": 90}]}, "structure": {"cell": {"a": 3.047, "c": 6.197}, "sites": [["Sc", "1a", 0, 0, 0], ["Ti", "1b", 0, 0, 0.5], ["Co", "2h", 0.5, 0.5, 0.2728]], "relaxed_in": "r²SCAN", "starting_structure": "a calculated one from the Open Quantum Materials Database"}, "ground_state": {"method": "r²SCAN", "program": "dft", "energy_above_hull_meV_per_atom": 0}, "notes_on_the_results": {"notes": ["By their coarse meshes of k-points, the list's energies can be several meV off.", "Learned potentials relaxed some other structures of this formula and put them higher, and DFT didn't calculate them, so one may still be lower.", "The opposed moments on Sc and Ti are too small to count in the order's name, and over 0.5 μB they would make it ferrimagnetic.", "This is the lowest state found from 14 collinear starts. The list's distances and energies, per Co, are from rougher runs with fewer k-points, on the structure relaxed from parallel spins. With the two compared states relaxed and with the full k-points, the best other state of short period (spins opposed in none of the Co–Co pairs at 2.81 Å, half at 3.05 Å and none at 3.38 Å) lies 73 meV per Co higher. An order that turns over less often, as with two layers up and two down, or unevenly, as with one spin in four, lies closer to parallel spins, at +40 meV per Co with the full k-points, but isn't counted as the best other state. The list leaves out further states, from +89 up."]}}